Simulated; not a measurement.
{"property": "capture of carriers at a defect's level", "host": "4H-SiC", "formula": "SiC", "space_group": "P6_3mc", "defect": "Al on a site of Si next to Mg on a site of Si", "symbol": "Al_Si–Mg_Si", "level": "(-1/-2)", "lies_on": "the hexagonal site of Si and the quasi-cubic site of Si", "series": ["Capture at the levels of Al_Si–Mg_Si in 4H-SiC", "Capture at the (-1/-2) level of Al_Si in 4H-SiC, alone and with a neighbouring defect", "Capture at the (-1/-2) level of Mg_Si in 4H-SiC, alone and with a neighbouring defect"], "method": "Every value is calculated by DFT, and not measured, in our plane-wave PAW DFT code. Each is under its method's name: the screened hybrid HSE06; DD-r²SCAN, which is r²SCAN with a share of 1/ε∞ = 0.151 of unscreened exact exchange; the middle-range hybrid HISS; or plain r²SCAN, whose gap is too narrow. The cell has 160 sites, on r²SCAN's lattice, with a shifted 2×2×2 k-mesh and smooth cutoffs centred on 390 eV (HSE06, DD-r²SCAN, HISS and r²SCAN). Each charge's start came from a search of many sites, shapes and spins in r²SCAN and HSE06, on an earlier build. HSE06 relaxed those starts. To find two states that a downhill path joins, one charge's structure is then given the other charge and relaxed. Each method relaxed both states at those spins, and followed each along the line through the minima, with closed shells kept unpolarised. Lower electronic states were searched for at both minima's structures, and not at the other points. The points take a looser SCF tolerance than the default, which moved a test's energy by under 0.2 meV. Where the carrier leaves its orbital on the defect, the difference of the two curves is extended as a straight line. Levels have Kumagai and Oba's correction (Phys. Rev. B 89, 195205), and count from that method's own band edges. The ions beyond the cell are added, as a second vibration that a point charge displaces, to the relaxation energies, Huang–Rhys factors, light, barriers and cross-sections. Cross-sections follow Alkauskas, Yan and Van de Walle (Phys. Rev. B 90, 075202), on each method's anharmonic curves. All take HSE06's electron–phonon coupling with the bands within 26 meV of the edge, uncorrected for the cell's charge, and a point charge's Sommerfeld factor at HSE06's harmonic mean mass. That analysis is by our own code. There is no spin–orbit coupling, dispersion term, vibrational entropy or narrowing of the gap by vibrations.", "lab_check": {"result": "This kind missed most of the marks that were set before it was compared with measurements. Only its levels passed. The figures are HSE06's, mostly for Si, Ge and GaN, and no gate oxide or silicon nitride was checked.", "levels": "Passed in HSE06 and DD-r²SCAN, and missed in the other two. 55 of 57 were found, and missed by 0.13 eV on average (10% of the gap), and by up to 0.67. DD-r²SCAN's missed by 0.13, HISS's by 0.18 and r²SCAN's by 0.28. Differences within a host missed by 0.14 eV, which is 90% of their mean size, though those over 0.2 eV had the right sign in 93% of pairs. The only three in oxides (Ga₂O₃ and ZnO) were all about 0.4 eV too shallow (34 to 71% of their depth). HSE06's gaps of GaN and AlN are 8% too narrow, and the other hybrids' 5 to 16% too wide. Oxides' gaps may be further off.", "relaxation_energies": "Missed. 20 were too large by 0.17 eV on average (53% of the measured mean), as an offset and not a factor, and the other hybrids' were larger still. In GaN about 0.07 eV of that comes from how the measured ones are defined. Changes within a host were good to 28%, and those over 0.1 eV had the right sign in 96% of pairs. Ten phonon energies were 37% too low, largely as they leave out the ions beyond the cell.", "light": "Missed. All 16 energies were too low, by 0.45 eV on average (17%; DD-r²SCAN's missed by 12% and HISS's by 11%) and by up to 1.3 in ZnO, though changes over 0.2 eV within a host all had the right sign. Ten widths in GaN were within 11% on average, but their order was unreliable.", "cross_sections": "Missed badly. 30 of 44 got a value. The 16 that release under three times their relaxation energy were off by a median factor of 10, and by up to 10⁵. The other 14 were off by a median factor of about 6,000, and by up to 10¹⁰ or more, nearly all too low, as were all 7 at attractive centres.", "barriers": "Missed. The cross-sections' own had a value for only 11, which missed by 0.02 eV on average, or as much as their size. Of the 16 classical barriers on the curves, 8 were under 0.1 eV, and the rest were 0.12 to 2.3 eV. So a high barrier or a small cross-section here doesn't show that the real capture is slow."}, "known_error": "A random sample, of 69 levels of 25 defects, was repeated in HSE06 in a cell about twice as large, at one k-point. In gaps over 2 eV the levels moved by 0.3% of the gap on average, the relaxation energies by 1.5% of their mean and the barriers by 5% of theirs. In narrower gaps those were 1.3%, 7% and 27%, the last mostly in a few cases. Cross-sections typically moved under twofold, but at worst by over 10⁵ (in Ge). By the later, fuller set of those repeats, about one in nine distances between the minima, and one in seven Huang–Rhys factors, moved by 10% or more. Searching 26 crossings in all coordinates changed their barriers by about 20% of their mean, and lowered 5 by over 0.1 eV. In a small cell, VASP's HSE06 repeated 172 sums of the two relaxation energies to 0.3% of their mean in the wider gaps, and to 0.5% in the narrower. In one more it ended in another electronic state, and was 55% higher. A barrier that rests on an extended curve is rough. Searching 61 defects again, with three times the random moves, found a lower state at 7 of their 183 stable charges (4%).", "definitions": "Q is the mass-weighted distance along the straight line from the higher charge's minimum (x = 0) to the lower's (x = 1). A charge's relaxation energy is its energy at the other's structure above its own minimum. Its phonon energy is from the cell's curvature along Q about that minimum, and its Huang–Rhys factor counts the phonons in its relaxation. A barrier on the curves is the least classical energy at which the two states meet, with the carrier at its band's edge. Tunnelling or a crossing off the line can make a real activation energy far lower, and a repulsive centre's field adds to it. Marcus's is (released − λ)²/4λ, for the mean relaxation energy λ, where the two are within twofold. A capture is inverted if it releases more than the final charge's relaxation energy. Light's energies are vertical ones, between the level and that band's edge. They're given where they lie in the gap and both charges keep the carrier on the defect, and don't show that it glows. A width is at half height, for a Gaussian. It takes one vibration along the line for all those in the cell, and so is narrower than they would give wherever soft and stiff ones both take part. A cross-section is for direct capture by many phonons alone, into one final structure, and is the coefficient over √(3kT/m), with the density-of-states mass. It leaves out capture through excited or hydrogen-like states, other vibrations, Auger capture and light, so a real one can be far larger. The carrier is taken to be in its band, though many oxides trap holes by themselves. A host's atom between the sites, with an empty site beside it, has sometimes just swung aside by about 1 Å, with its bonds whole. A small v is a vacancy.", "notes_with_values_in_HSE06_unless_they_name_another_method": ["Some of these results are doubtful; see the notes after them."], "band_gap_eV": {"HSE06": 3.14, "DD-r²SCAN": 3.5, "HISS": 3.68, "r²SCAN": 2.61}, "level_above_valence_band_eV": {"HSE06": 1.02, "DD-r²SCAN": 1.17, "HISS": 1.27, "r²SCAN": 0.76}, "distance_between_the_minima_u½Å": {"HSE06": 0.73, "DD-r²SCAN": 0.75, "HISS": 0.83, "r²SCAN": 0.6}, "longest_move_of_an_atom_Å": {"HSE06": 0.07, "DD-r²SCAN": 0.07, "HISS": 0.08, "r²SCAN": 0.05}, "part_of_each_relaxation_energy_from_ions_beyond_the_cell_eV": 0.09, "states": [{"charge": -1, "net_spin_μB": 2, "structure_in_HSE06": "One Mg lies on a 4-fold site of Si, with 4 C at 2.05 to 2.16 Å. Those two atoms are 3.07 Å apart.", "relaxation_energy_eV": {"HSE06": 0.3, "DD-r²SCAN": 0.33, "HISS": 0.42, "r²SCAN": 0.19}, "phonon_energy_meV": {"HSE06": 60, "DD-r²SCAN": 61, "HISS": 64, "r²SCAN": 55}, "Huang_Rhys_factor": {"HSE06": 4.3, "DD-r²SCAN": 4.6, "HISS": 5.9, "r²SCAN": 2.6}}, {"charge": -2, "net_spin_μB": 1, "structure_in_HSE06": "One Al lies on a 4-fold site of Si, with 4 C at 1.96 to 1.98 Å. One Mg lies on a 4-fold site of Si, with 4 C at 2.07 to 2.15 Å. Those two atoms are 3.09 Å apart.", "relaxation_energy_eV": {"HSE06": 0.37, "DD-r²SCAN": 0.39, "HISS": 0.48, "r²SCAN": 0.27}, "phonon_energy_meV": {"HSE06": 68, "DD-r²SCAN": 69, "HISS": 70, "r²SCAN": 67}, "Huang_Rhys_factor": {"HSE06": 4.8, "DD-r²SCAN": 5.2, "HISS": 6.3, "r²SCAN": 3.5}}], "electron_capture": {"reaction": "Al_Si–Mg_Si(-1) + e⁻ → Al_Si–Mg_Si(-2)", "centre": "repulsive", "energy_released_eV": {"HSE06": 2.12, "DD-r²SCAN": 2.33, "HISS": 2.41, "r²SCAN": 1.85}, "barrier_rests_on_an_extended_curve_in": "HSE06, DD-r²SCAN, HISS and r²SCAN", "Marcus's_barrier_eV": {"HSE06": 2.37, "DD-r²SCAN": "over 2.5", "HISS": 2.15, "r²SCAN": "over 2.5"}, "emitted_light_eV": {"HSE06": 1.75, "DD-r²SCAN": 1.93, "HISS": 1.94, "r²SCAN": 1.58}, "its_width_at_0_K_eV": {"HSE06": 0.41, "DD-r²SCAN": 0.42, "HISS": 0.46, "r²SCAN": 0.36}, "absorbed_light_that_frees_the_carrier_eV": {"HSE06": 2.42, "DD-r²SCAN": 2.65, "HISS": 2.83, "r²SCAN": 2.04}, "doubts_on_the_cross_section": "In HSE06 the capture releases over three times its relaxation energy, where one vibration gives far too little, and other routes usually take over.", "direct_multiphonon_cross_section_at_300_K_cm²": {"HSE06": "under 1e-24", "DD-r²SCAN": "under 1e-24", "HISS": "under 1e-24", "r²SCAN": "under 1e-24"}, "in_HSE06": {"coupling_eV_per_u½Å": 0.014, "coupling_taken_at": "Al_Si–Mg_Si(-1)", "Sommerfeld_factor_at_300_K": 0.014}}, "hole_capture": {"reaction": "Al_Si–Mg_Si(-2) + h⁺ → Al_Si–Mg_Si(-1)", "centre": "attractive", "energy_released_eV": {"HSE06": 1.02, "DD-r²SCAN": 1.17, "HISS": 1.27, "r²SCAN": 0.76}, "barrier_rests_on_an_extended_curve_in": "HSE06, DD-r²SCAN, HISS and r²SCAN", "barrier_on_the_curves_eV": {"HSE06": "0.4 to 0.8, by where the extension begins"}, "Marcus's_barrier_eV": {"HSE06": 0.35, "DD-r²SCAN": 0.46, "HISS": 0.37, "r²SCAN": 0.3}, "emitted_light_eV": {"HSE06": 0.72, "DD-r²SCAN": 0.85, "HISS": 0.85, "r²SCAN": 0.57}, "its_width_at_0_K_eV": {"DD-r²SCAN": 0.33, "HISS": 0.4, "r²SCAN": 0.27}, "absorbed_light_that_frees_the_carrier_eV": {"HSE06": 1.39, "DD-r²SCAN": 1.57, "HISS": 1.75, "r²SCAN": 1.03}, "doubts_on_the_cross_section": "An attractive centre often captures much faster through its hydrogen-like states.", "direct_multiphonon_cross_section_at_300_K_cm²": {"DD-r²SCAN": 2.7e-16, "HISS": 1.6e-15, "r²SCAN": 3.5e-15}, "its_range_among_the_hybrids_in_decades": 0.8, "in_HSE06": {"coupling_eV_per_u½Å": 0.12, "coupling_taken_at": "Al_Si–Mg_Si(-1)", "Sommerfeld_factor_at_300_K": 27.0}}, "agreement_between_methods": {"the_level_lies": {"in the gap's lower half": "HSE06, DD-r²SCAN, HISS and r²SCAN"}, "the_lower_barrier_on_the_curves_is": {"the hole's": "DD-r²SCAN, HISS and r²SCAN"}, "the_electron's_capture_is": {"inverted": "HSE06, DD-r²SCAN, HISS and r²SCAN"}, "the_hole's_capture_is": {"inverted": "HSE06, DD-r²SCAN, HISS and r²SCAN"}, "range_of_λ_among_the_hybrids_as_percent_of_its_mean": 30}, "atoms_in_HSE06": {"orbital_that_takes_the_carrier": "By Löwdin's projections at x = 0.5 and one k-point, which can make like atoms differ, it has 46% on C7 (mostly p), 8% on C6 (mostly p), 7% on C5 (mostly p) and 5% on C9 (mostly p), and 7% on the half of the atoms that is furthest from the defect.", "bonds_and_near_distances_that_change_most_Å_from_-1_to_-2": ["C7–Mg1 2.161 → 2.065", "Si1–C7 1.874 → 1.825", "C7–Si3 1.855 → 1.810", "C7–Si2 1.854 → 1.816", "C1–Mg1 2.113 → 2.149", "Si3–C8 1.882 → 1.907"], "columns": "atom | place at x = 0, in Å from the defect's middle | move to x = 1, in Å | moments at x = 0 and 1, in μB | Bader charges likewise", "nearest_atoms": ["Al1 | 0.01 -0.89 -1.25 | 0.00 0.01 0.00 | 0.04 0.04 | 2.37 2.37", "Mg1 | -0.01 0.89 1.25 | 0.03 0.03 0.01 | 0.12 0.06 | 1.62 1.63", "C1 | 0.02 -1.15 0.70 | -0.01 0.00 0.00 | 0.47 0.47 | -2.46 -2.45", "C2 | 0.01 0.98 -1.85 | 0.01 0.01 0.00 | 0.03 0.01 | -2.90 -2.91", "C3 | -1.61 -1.82 -1.87 | 0.00 0.00 0.00 | 0.02 0.02 | -2.90 -2.90", "C4 | 1.63 -1.82 -1.87 | 0.00 0.00 0.00 | 0.02 0.02 | -2.90 -2.91", "C5 | -1.69 1.87 0.60 | -0.01 -0.01 0.01 | 0.06 0.02 | -2.85 -2.89", "C6 | 0.04 0.87 3.35 | -0.02 -0.01 0.01 | 0.11 0.04 | -2.80 -2.86", "C7 | 1.78 1.90 0.59 | -0.05 -0.04 0.01 | 0.44 0.01 | -2.46 -2.89", "Si1 | 1.57 1.80 -1.27 | 0.01 0.00 0.05 | 0.04 0.00 | 2.86 2.88", "Si2 | 1.56 3.59 1.32 | 0.02 -0.05 -0.03 | 0.04 0.00 | 2.87 2.87", "Si3 | 3.13 0.86 1.33 | -0.03 0.04 -0.04 | 0.04 0.00 | 2.87 2.88", "C8 | 3.10 0.88 3.21 | 0.00 0.00 -0.01 | 0.00 0.00 | -2.87 -2.86", "C9 | 4.66 1.77 0.69 | 0.02 0.00 0.01 | 0.05 0.00 | -2.82 -2.87"]}, "curves_in_HSE06": {"columns": "x | Q in u½Å | the cell's energy in eV above its own minimum, of Al_Si–Mg_Si(-1) | of Al_Si–Mg_Si(-2). Brackets mark a point that the curve leaves out, as one charge's electrons are changing their state there or before it, and a dash one that wasn't obtained.", "points": ["-3.34 | -2.43 | 2.588 | –", "-2.44 | -1.77 | 1.394 | –", "-1.60 | -1.16 | 0.601 | –", "-0.78 | -0.57 | 0.144 | (0.775)", "0.00 | 0.00 | 0.000 | 0.278", "0.25 | 0.18 | 0.014 | 0.159", "0.50 | 0.36 | 0.056 | 0.071", "0.75 | 0.55 | 0.125 | 0.018", "1.00 | 0.73 | (0.214) | 0.000", "1.70 | 1.24 | (0.407) | 0.146", "2.41 | 1.76 | – | 0.609", "3.12 | 2.27 | – | 1.409", "3.86 | 2.81 | – | 2.610"]}, "host_crystal": {"primitive_cell_Å": ["3.0779 0.0000 0.0000", "-1.5390 2.6655 0.0000", "0.0000 0.0000 10.0772"], "supercell_matrix": [[0, 4, 0], [2, -1, -1], [-5, -2, 0]], "nearest_image_Å": 12.3, "means_over_directions_in_r²SCAN": {"optical_permittivity": 6.64, "static_permittivity": 10.0, "mean_longitudinal_optical_phonon_meV": 121}, "masses_of_one_band_and_valley_in_HSE06": {"electron": {"density_of_states": 0.35, "harmonic_mean": 0.34}, "hole": {"density_of_states": 1.6, "harmonic_mean": 0.68}}}, "notes_on_the_results": {"notes_with_values_in_HSE06_unless_they_name_another_method": ["In the search for starts Al_Si–Mg_Si(-1) had another spin within 0.1 eV, so its spin is undecided.", "In the search for starts this pair at -2 lay above its separated parts at every Fermi level, so there it isn't bound, and would last only while they can't move.", "When the lowest Al_Si–Mg_Si(-1) was given an electron, it relaxed to a state 0.09 eV above the lowest Al_Si–Mg_Si(-2).", "In HSE06 the range of the hole's barrier includes an extension from a point at which two orbitals seem to mix, which tends to be too high.", "In HSE06 the carrier changes its orbital on the defect between the minima. The curves keep to one orbital, so barriers beyond that change are less sure."]}, "run_times": ["HSE06 relaxation and search for lower electronic states in our DFT code, 4 runs (160 atoms): 24 to 41 s each on one H100.", "HSE06 in our DFT code: both charges' relaxations, the points of both curves, and the searches for lower electronic states (160 atoms): 197 s on one H100.", "HSE06 relaxation of the perfect supercell, and band edges in the primitive cell, in our DFT code (160 atoms): 12 s on one H200.", "HSE06 electron–phonon couplings with the band edges in our DFT code (160 atoms): 133 s on one H100.", "DD-r²SCAN in our DFT code: both charges' relaxations, the points of both curves, and the searches for lower electronic states (160 atoms): 246 s on one H100.", "DD-r²SCAN relaxation of the perfect supercell, and band edges in the primitive cell, in our DFT code (160 atoms): 15 s on one H100.", "HISS in our DFT code: both charges' relaxations, the points of both curves, and the searches for lower electronic states (160 atoms): 241 s on one H100.", "HISS relaxation of the perfect supercell, and band edges in the primitive cell, in our DFT code (160 atoms): 33 s on one H200.", "r²SCAN in our DFT code: both charges' relaxations, the points of both curves, and the searches for lower electronic states (160 atoms): 878 s on 32 vCPUs (Intel Xeon 6975P-C).", "r²SCAN relaxation of the perfect supercell, and band edges in the primitive cell, in our DFT code (160 atoms): 17 s on 32 vCPUs (AMD EPYC)."]}